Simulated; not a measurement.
{"formula": "Al2Mo3O12", "space_group": "Pbcn", "property": "the electronic and static permittivities, Born charges and optical vibrations at Γ", "method": {"name": "the dielectric response, starting from the crystal as relaxed in PBE+U (U = 4.38 eV on Mo)", "program": "our DFT code", "run_in": "PBE+U", "as_run": ["Our DFT code calculated the response to a field and the vibrations at Γ by perturbation theory in PBE+U, for the relaxed crystal."], "by_quantity": ["birefringence: PBE+U, of the electrons alone, at long wavelengths; in size", "refractive index: PBE+U, of the electrons alone, at long wavelengths"], "in_general": "Perturbation theory gives the electronic permittivity and, except in most magnets, the Born charges. Where it can't take the ground state's functional, another stands in. Harmonic vibrations give the ions' part. Against measurements, r²SCAN's electronic permittivity was typically 5% off (HSE06's 2%), at worst 31% high or 66% low, and the top frequency 3%. Across 120 crystals, r²SCAN's static permittivity was typically 4% off below 20, and 21% above. Our DFT code gives the electrons' response and force constants. A repeat uses VASP. Our own scripts take slopes where runs give only forces or Berry phases, impose symmetry and sum rules, find the modes, and apply Gonze and Lee's formulas."}, "notes": ["Our DFT code calculated the response to a field and the vibrations at Γ by perturbation theory in PBE+U, for the relaxed crystal."], "values": {"electronic_permittivity": 3.13, "static_permittivity": 7.1, "refractive_index": 1.769, "birefringence": 0.023, "lowest_optical_vibration_at_Γ_in_cm⁻¹": 36, "highest_vibration_at_Γ_without_the_longitudinal_shift_in_cm⁻¹": 1006, "highest_vibration_at_Γ_with_the_longitudinal_shift_in_cm⁻¹": 1007}, "structure": {"cell": {"a": 12.783, "b": 9.15, "c": 9.239}, "sites": [["Al", "8d", 0.1182, 0.2502, 0.0338], ["Mo", "4c", 0, 0.5269, 0.25], ["Mo", "8d", 0.1448, 0.1063, 0.3844], ["O", "8d", 0.0229, 0.1835, 0.4327], ["O", "8d", 0.0676, 0.3616, 0.8752], ["O", "8d", 0.0916, 0.4142, 0.1586], ["O", "8d", 0.1401, 0.0852, 0.9123], ["O", "8d", 0.1659, 0.1419, 0.1977], ["O", "8d", 0.2449, 0.1842, 0.4927]], "relaxed_in": "PBE+U (U = 4.38 eV on Mo)", "starting_structure": "a measured one from the Crystallography Open Database"}, "notes_on_the_results": {"notes": ["Electronic permittivity ε∞, with the ions held: 3.09 along a, 3.17 along b and 3.13 along c, with a mean of 3.13. Well below the gap and above the vibrations, the mean gives a refractive index of 1.769, and the birefringence is 0.023.", "Born charges in e, as means over directions, with their range over an element's sites: Al +4.52, Mo +3.65 to +3.77, O −1.82 to −1.60.", "Static permittivity, with the ions free and the cell held: 6.82 along a, 7.20 along b and 7.14 along c, with a mean of 7.05. Of the 3.92 that the ions add to the mean, 0.49 comes from the vibration at 388 cm⁻¹ (kinetic energy 47% O, 42% Al and 11% Mo), 0.46 from that at 402 cm⁻¹ (64% Al and 28% O) and 0.36 from that at 355 cm⁻¹ (46% Al and 45% O). The lowest vibration that adds 0.1 or more is at 325 cm⁻¹ (62% O, 27% Al and 11% Mo), and adds 0.10. The polar vibrations' mean frequency, weighted by what each adds and taken over inverse squares, is 352 cm⁻¹. That leaves out those under 106 cm⁻¹, which together add only 0.10.", "Optical vibrations at Γ, without the longitudinal shift, run from 36 to 1006 cm⁻¹, and number 201. The lowest one's kinetic energy is 91% O, and the highest one's 87% O and 12% Mo. With the field that a long polar wave brings, the highest frequency in any direction is 1007 cm⁻¹."]}, "run_times": {"this_calculation": ["Our DFT code, PBE+U DFPT Γ-point phonons, permittivity and Born charges with their ground state (68 atoms, 8 k-points): 40 min on 16 vCPUs (AMD EPYC)."]}}